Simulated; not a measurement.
{"material": "amorphous SiO₂/largely crystalline HfO₂ with an oxide layer of 75% B and 25% Lu", "family": "dipole layers between amorphous silica and largely crystalline hafnia", "design": {"dopant": "Lu", "codopant": "B", "share": 75}, "added_cations_1e14_per_cm2": {"B": 5.44, "Lu": 1.81}, "method": "Learned potentials made this structure. NEP89 quenched the two films, and PET-MAD relaxed them, and then, with every mass set to 25 u, melted the middle of the stack at 5000 K, held it at 3200 K for 4.5 ps, cooled it to 1400 K in 9 ps and then to 100 K, and relaxed it. r²SCAN at 500 eV (PAW, Γ point, dipole correction) then relaxed it for up to 12 steps, towards 0.12 eV/Å. Atoms tagged 0 stayed where the potentials put them, and those tagged 2 moved as one body. The undoped stacks' and crystalline oxides' values were calculated beforehand in the DFT code, with the same PAW files. A threshold shift is the vacuum step of a blank, which is the same stack with a layer of HfO₂, less this stack's.", "check_against_measurements": "This method missed its check: for six elements, differences between mean shifts were 0.32 V off, where 0.25 was allowed and predicting no change gives 0.44. That supports a large change's direction, and not its size. The other quantities are unchecked. No measured shift was compared for B. No measured shift was compared for Lu.", "limits": "There is no silicon channel, gate metal or fixed charge, and the layer was put at the interface by hand. The potentials have no explicit long-range electrostatics. PET-MAD's energies favour large dipoles more than r²SCAN's do, so it probably exaggerates differences between layers. The slab's free faces can set its gap. The melt's height is fixed by an assumed volume for each oxide, which the added thickness mostly repeats.", "note": "This is one small glass. Its step scatters from glass to glass by 0.6 to 1.2 V, depending on the layer, so only the mean of many is a prediction. A state's shares are as the DFT code divides it among the atoms, and another division would give other shares.", "zero_of_the_shifts": "The blank only adds HfO₂ to HfO₂, which should shift nothing, yet its vacuum step lies 0.26 ± 0.05 V from that of the stack with no layer, for an unknown cause. So the zero of these shifts is unsure by about that much, and those from the blank were mostly more negative than the measured ones. This layer's mean shift is negative from the blank and positive from the stack with no layer, so the calculation doesn't show which way it moves a threshold.", "threshold_shift_of_all_cells_V": {"mean": -0.133, "standard_error": 0.079, "cells": 128, "mean_from_the_stack_with_no_layer": 0.132}, "r2SCAN": {"vacuum_step_hafnia_less_silica_eV": -1.094, "slab_gap_eV": 4.52, "highest_filled_state_shares": {"O": 0.96, "Si": 0.01, "Hf": 0.03, "B": 0.0, "Lu": 0.0}, "lowest_empty_state_shares": {"O": 0.39, "Si": 0.0, "Hf": 0.61, "B": 0.0, "Lu": 0.0}, "threshold_shift_V": -0.532, "largest_force_left_eV_per_angstrom": 0.114, "dopants": {"B": {"effective_coordination_number": 3.14, "oxygen_bond_angstrom": 1.386, "share_of_its_oxygens_on_Si": 0.17, "share_of_its_oxygens_on_Hf": 0.78}, "Lu": {"effective_coordination_number": 5.45, "oxygen_bond_angstrom": 2.229, "share_of_its_oxygens_on_Si": 0.09, "share_of_its_oxygens_on_Hf": 1.0}}, "Si_O_Si_bridges": 44, "oxygens_on_one_Si": 8, "O_O_bonds": 0}, "structure_from_the_learned_potentials": {"cell_angstrom": [10.5, 10.5, 29.0], "elements": "O Si O O O O O O O O O O O Si Si Si O O Si Si O O O O Si Si O Si Si O Si O Si O O O O Si O Si Si O O O Si O O O O O Si O O O O O O O Si O Si O Si O O Si Si Si Si O O O O Hf O O O Hf O O O Hf O O Hf O O Hf Hf O O Hf O O O O Hf O O O O Hf Hf O Hf O Hf Hf O Hf O O O Hf O O Hf O O Hf O O O Hf Hf O Hf O O O O Hf Hf O O Hf O O O O O Hf O O B B O Lu Lu O O O O O B O O O B O B O B O", "tags": "10011000111011110011001000001110011011000111110101101001111000011100110012112122211122112221111112212122222121121222112122112111221221122111222111111111111111111111", "positions_angstrom": [[6.485, 0.593, 12.478], [8.002, 7.991, 6.245], [7.133, 3.147, 7.616], [7.764, 6.743, 9.746], [3.466, 8.069, 10.071], [8.863, 3.274, 5.709], [6.727, 7.056, 5.859], [1.797, 2.548, 8.695], [0.09, 0.238, 15.031], [6.897, 7.824, 14.316], [5.567, 5.924, 15.265], [3.029, 1.208, 6.781], [10.46, 9.956, 12.321], [6.814, 0.349, 10.932], [10.301, 3.339, 12.157], [3.353, 0.356, 12.608], [7.755, 9.486, 5.584], [6.931, 1.698, 5.36], [6.879, 6.215, 14.334], [5.73, 1.825, 13.194], [6.109, 5.636, 7.992], [7.339, 0.576, 7.72], [0.078, 2.934, 10.622], [2.779, 5.827, 8.597], [5.842, 5.8, 6.404], [6.678, 1.872, 8.487], [9.803, 2.257, 8.164], [6.895, 0.259, 6.161], [4.185, 9.502, 9.958], [3.993, 9.685, 13.553], [1.944, 5.605, 12.703], [10.271, 7.116, 8.376], [10.006, 3.238, 6.846], [5.378, 7.231, 17.746], [6.92, 5.658, 12.827], [5.298, 10.439, 6.163], [6.933, 4.468, 10.433], [7.295, 4.32, 12.012], [10.113, 4.796, 7.292], [2.876, 5.554, 6.997], [8.895, 7.682, 9.035], [6.834, 1.75, 10.076], [8.869, 4.058, 12.215], [5.767, 9.732, 10.362], [0.341, 0.558, 13.45], [10.194, 2.0, 13.085], [8.03, 8.326, 7.83], [2.486, 5.934, 11.199], [1.516, 6.285, 6.412], [6.402, 3.183, 12.708], [9.858, 9.995, 10.799], [4.183, 9.732, 8.329], [8.354, 10.495, 10.89], [0.881, 2.665, 6.196], [4.234, 6.1, 6.274], [9.644, 8.537, 10.187], [4.184, 1.739, 12.724], [3.328, 10.426, 11.033], [3.424, 6.45, 9.99], [3.01, 3.944, 6.804], [10.464, 6.344, 6.953], [6.355, 4.455, 5.589], [4.367, 0.51, 7.367], [1.007, 4.279, 12.629], [0.282, 0.463, 9.854], [6.46, 5.765, 9.572], [2.219, 2.569, 7.115], [7.271, 3.165, 6.004], [0.387, 2.018, 9.356], [5.003, 6.103, 10.208], [9.401, 7.14, 5.946], [5.075, 1.674, 8.269], [7.29, 2.345, 19.958], [9.208, 10.119, 23.213], [10.416, 2.639, 16.711], [7.554, 10.204, 19.545], [5.708, 8.655, 21.819], [0.896, 4.379, 17.242], [2.208, 0.878, 21.633], [2.209, 3.404, 21.821], [7.459, 0.912, 23.588], [6.259, 8.228, 16.17], [1.794, 7.997, 18.32], [3.189, 5.42, 13.692], [7.457, 7.537, 22.109], [3.956, 6.163, 23.58], [4.468, 3.629, 16.433], [4.28, 3.346, 18.371], [2.209, 10.12, 23.214], [3.959, 8.971, 23.64], [9.206, 0.873, 21.63], [5.763, 0.542, 19.569], [4.177, 8.424, 15.582], [8.204, 5.62, 15.192], [3.863, 5.002, 19.433], [7.502, 6.971, 19.87], [6.558, 1.009, 16.422], [3.958, 0.913, 23.584], [2.208, 8.654, 21.822], [8.174, 7.452, 16.719], [5.709, 6.13, 21.627], [2.262, 6.282, 19.416], [3.958, 2.288, 22.113], [9.208, 3.398, 21.824], [5.708, 4.872, 23.209], [7.455, 3.723, 23.639], [3.957, 7.539, 22.111], [9.545, 9.236, 16.347], [7.457, 8.971, 23.636], [3.642, 5.164, 15.607], [3.948, 2.099, 20.005], [0.46, 3.72, 23.639], [8.493, 4.305, 19.336], [5.709, 10.122, 23.213], [9.21, 8.65, 21.821], [0.456, 6.161, 23.589], [9.512, 0.184, 19.62], [3.961, 7.435, 19.983], [9.212, 6.122, 21.628], [2.233, 0.979, 19.387], [2.202, 6.127, 21.63], [3.959, 3.722, 23.639], [0.389, 7.39, 20.028], [9.276, 6.084, 19.374], [0.458, 7.533, 22.114], [3.968, 10.132, 19.545], [5.592, 6.257, 19.458], [0.371, 1.753, 19.939], [0.459, 8.97, 23.64], [7.458, 6.164, 23.58], [1.931, 3.826, 15.587], [2.208, 4.871, 23.212], [7.457, 2.286, 22.114], [9.658, 5.673, 17.16], [0.685, 5.007, 19.186], [0.459, 2.285, 22.113], [5.708, 3.405, 21.818], [0.864, 9.779, 19.718], [10.468, 7.96, 15.142], [9.642, 0.602, 17.582], [5.711, 0.879, 21.632], [9.208, 4.87, 23.213], [0.456, 0.91, 23.584], [9.91, 8.676, 18.294], [8.697, 6.227, 16.305], [1.008, 7.728, 14.292], [8.09, 2.212, 16.794], [1.754, 1.676, 16.025], [3.673, 8.926, 17.848], [2.262, 2.769, 18.048], [6.189, 4.271, 18.971], [0.962, 6.765, 13.324], [7.716, 9.879, 15.906], [5.624, 9.878, 17.298], [3.452, 8.839, 14.507], [2.496, 5.712, 17.264], [1.967, 0.789, 13.383], [2.128, 8.52, 14.424], [9.35, 1.856, 17.027], [5.781, 1.609, 14.774], [7.335, 3.604, 19.4], [5.572, 1.783, 18.0], [0.665, 8.522, 19.031], [2.384, 0.218, 17.444]]}, "structure_after_r2SCAN": {"cell_angstrom": [10.5, 10.5, 29.0], "elements": "O Si O O O O O O O O O O O Si Si Si O O Si Si O O O O Si Si O Si Si O Si O Si O O O O Si O Si Si O O O Si O O O O O Si O O O O O O O Si O Si O Si O O Si Si Si Si O O O O Hf O O O Hf O O O Hf O O Hf O O Hf Hf O O Hf O O O O Hf O O O O Hf Hf O Hf O Hf Hf O Hf O O O Hf O O Hf O O Hf O O O Hf Hf O Hf O O O O Hf Hf O O Hf O O O O O Hf O O B B O Lu Lu O O O O O B O O O B O B O B O", "tags": "10011000111011110011001000001110011011000111110101101001111000011100110012112122211122112221111112212122222121121222112122112111221221122111222111111111111111111111", "positions_angstrom": [[6.536, 0.802, 12.501], [8.002, 7.991, 6.245], [7.133, 3.147, 7.616], [7.757, 6.757, 9.748], [3.426, 8.126, 10.102], [8.863, 3.274, 5.709], [6.727, 7.056, 5.859], [1.797, 2.548, 8.695], [0.269, 0.486, 14.906], [7.108, 8.174, 13.996], [5.697, 6.408, 15.0], [3.029, 1.208, 6.781], [10.476, 10.04, 12.306], [6.794, 0.404, 10.971], [10.282, 3.484, 12.084], [3.316, 0.61, 12.331], [7.755, 9.486, 5.584], [6.931, 1.698, 5.36], [7.021, 6.57, 14.049], [5.661, 2.025, 13.079], [6.109, 5.636, 7.992], [7.339, 0.576, 7.72], [0.104, 3.075, 10.564], [2.779, 5.827, 8.597], [5.842, 5.8, 6.404], [6.678, 1.872, 8.487], [9.803, 2.257, 8.164], [6.895, 0.259, 6.161], [4.13, 9.559, 9.943], [3.963, 9.949, 13.257], [1.935, 5.712, 12.605], [10.271, 7.116, 8.376], [10.006, 3.238, 6.846], [5.539, 7.61, 17.438], [6.948, 5.897, 12.597], [5.298, 10.439, 6.163], [6.87, 4.476, 10.381], [7.288, 4.464, 11.949], [10.113, 4.796, 7.292], [2.876, 5.554, 6.997], [8.895, 7.682, 9.035], [6.872, 1.772, 10.069], [8.862, 4.217, 12.12], [5.668, 9.835, 10.462], [0.376, 0.748, 13.31], [10.109, 2.122, 12.961], [8.03, 8.326, 7.83], [2.381, 5.968, 11.073], [1.516, 6.285, 6.412], [6.408, 3.404, 12.785], [9.822, 10.018, 10.802], [4.183, 9.732, 8.329], [8.292, 10.417, 10.929], [0.881, 2.665, 6.196], [4.234, 6.1, 6.274], [9.667, 8.564, 10.159], [4.221, 1.952, 12.341], [3.178, 10.592, 10.803], [3.402, 6.506, 9.96], [3.01, 3.944, 6.804], [10.464, 6.344, 6.953], [6.355, 4.455, 5.589], [4.367, 0.51, 7.367], [0.993, 4.382, 12.628], [0.214, 0.538, 9.891], [6.433, 5.806, 9.561], [2.219, 2.569, 7.115], [7.271, 3.165, 6.004], [0.379, 2.069, 9.359], [4.983, 6.183, 10.182], [9.401, 7.14, 5.946], [5.075, 1.674, 8.269], [7.584, 2.83, 19.631], [9.436, 10.602, 22.893], [10.619, 2.95, 16.451], [7.764, 10.63, 19.321], [5.936, 9.138, 21.5], [1.061, 4.724, 16.994], [2.436, 1.361, 21.313], [2.437, 3.887, 21.501], [7.687, 1.395, 23.269], [6.4, 8.578, 15.846], [1.995, 8.416, 18.0], [3.29, 5.634, 13.454], [7.686, 8.02, 21.789], [4.185, 6.646, 23.261], [4.705, 4.072, 16.151], [4.535, 3.779, 18.086], [2.437, 10.604, 22.894], [4.188, 9.454, 23.321], [9.434, 1.356, 21.31], [5.976, 0.964, 19.271], [4.326, 8.877, 15.346], [8.335, 5.951, 14.882], [4.082, 5.434, 19.129], [7.706, 7.455, 19.561], [6.68, 1.347, 16.104], [4.187, 1.396, 23.264], [2.437, 9.136, 21.502], [8.287, 7.742, 16.466], [5.937, 6.612, 21.308], [2.47, 6.693, 19.101], [4.186, 2.771, 21.794], [9.436, 3.882, 21.505], [5.937, 5.355, 22.89], [7.683, 4.206, 23.319], [4.185, 8.022, 21.791], [9.646, 9.558, 16.098], [7.685, 9.454, 23.316], [3.793, 5.556, 15.362], [4.198, 2.542, 19.691], [0.688, 4.203, 23.319], [8.714, 4.841, 18.966], [5.937, 10.605, 22.893], [9.438, 9.133, 21.501], [0.684, 6.644, 23.269], [9.701, 0.673, 19.35], [4.177, 7.887, 19.649], [9.44, 6.605, 21.308], [2.456, 1.42, 19.086], [2.431, 6.61, 21.311], [4.187, 4.205, 23.319], [0.634, 7.837, 19.736], [9.48, 6.656, 18.978], [0.686, 8.016, 21.795], [4.169, 10.582, 19.298], [5.814, 6.69, 19.158], [0.59, 2.21, 19.614], [0.687, 9.453, 23.321], [7.686, 6.647, 23.261], [2.123, 4.184, 15.353], [2.436, 5.354, 22.892], [7.685, 2.768, 21.795], [9.867, 6.031, 16.785], [0.868, 5.467, 18.884], [0.687, 2.768, 21.793], [5.936, 3.888, 21.499], [1.014, 10.217, 19.329], [10.539, 8.264, 14.9], [9.696, 0.957, 17.292], [5.939, 1.362, 21.312], [9.437, 5.353, 22.893], [0.684, 1.393, 23.265], [10.071, 8.904, 17.991], [8.857, 6.556, 15.984], [1.08, 7.924, 14.1], [8.296, 2.51, 16.168], [1.996, 2.043, 15.754], [3.91, 9.314, 17.641], [2.502, 3.164, 17.766], [6.408, 4.715, 18.665], [0.981, 6.895, 13.209], [7.837, 10.205, 15.575], [5.868, 10.251, 17.109], [3.525, 9.123, 14.274], [2.653, 6.1, 16.983], [1.971, 1.101, 13.12], [2.265, 8.615, 14.218], [9.506, 2.173, 16.612], [5.456, 1.762, 14.649], [7.594, 4.094, 19.07], [5.856, 2.22, 17.701], [0.86, 8.918, 18.712], [2.632, 0.62, 17.17]]}, "run_times": ["melt and quench of 2 cells with the learned potential PET-MAD, 64 runs (164 atoms): 1,990 to 3,538 s each on 4 vCPUs (AMD EPYC, Intel Xeon).", "r²SCAN relaxation, 128 runs (164 atoms): 103 to 1,039 s each on 16 vCPUs (AMD EPYC, Intel Xeon).", "HSE06 single point, 4 runs (164 atoms): 439 to 869 s each on 16 vCPUs (AMD EPYC, Intel Xeon)."]}